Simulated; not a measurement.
{"formula": "NiVO3", "space_group": "P-1", "property": "lattice thermal conductivity", "of": {"temperature_K": 600}, "method": {"name": "the phonons' Boltzmann equation with three-phonon, four-phonon and isotope scattering but none by spins, and wave-like tunnelling between branches, on forces from r²SCAN+U", "program": "The DFT code, phono3py 4.13 and FourPhonon 1.3, with our own scripts for the force constants", "known_error": "In our test of r²SCAN near 300 K on 7 crystals with such strongly damped phonons, it was typically a factor of 1.4 from the measured value, and mostly too low. None of those was a metal or a magnet, or held hydrogen."}, "notes": ["The crystal is taken as perfectly ordered, and any mixing of its elements on one kind of site, as in a solid solution, would usually lower the conductivity, and greatly if their masses differ widely.", "The conductivity is a mean over directions, for the perfect lattice as it is at 0 K, whether or not that survives to this temperature.", "The force constants were fitted to the forces in 70 randomly displaced supercells, with Born charges found by perturbation theory with PBEsol+U, on the crystal as relaxed in that, with a U of 6.2 eV on Ni and 2.4 eV on V.", "The forces are those of the antiferromagnetic state that was calculated, at 0 K. Heat that the spins carry is left out, and so is their scattering of phonons. That scattering would lower the lattice's part, above all where the spins are disordered. In our test at 300 K, MnF₂, MnO and MnTe, and NiO and Fe₂O₃ with a U, came out at 0.7 to 1.4 times their measured conductivities, but Cr₂O₃ at 3.4 times.", "The strongest bonds set the cubic forces' share, which says little of a loosely held atom.", "The carriers' medians are weighted by the heat that each mode carries, and that of the free path needn't be the product of the other two. These medians follow whichever modes still carry the heat, so more scattering can raise them.", "Branches are counted from the lowest at each wavevector.", "The phonons' mesh has 891 wavevectors, and a listed mode's share of the heat is that of all its equivalent wavevectors together. The modes nearest Γ also stand for the longer waves that the mesh misses, so their shares, and those of the lowest frequencies, depend on the mesh.", "Tunnelling between branches is in the conductivity, and is left out of the shares of the heat and of the medians.", "An element's sites are numbered in the order in which the structure lists them.", "The heat capacity and the diffusivity too are the vibrations' alone.", "Wavevectors q are in the reciprocal axes of the conventional cell.", "The remaining notes are on the crystal's structure and ground state.", "In our tests on oxides, the gap in r²SCAN with a U missed measured ones by 0.5 eV on average, and was about as often too wide as too narrow.", "r²SCAN+U can choose the wrong magnetic order, or give one to a crystal that really has none."], "caution": "Some of these results are doubtful; see the notes after them.", "structure": {"cell": {"a": 4.896, "b": 4.982, "c": 5.366, "alpha": 62.64, "beta": 64.54, "gamma": 61.33}, "sites": [["Ni", "2i", 0.1519, 0.148, 0.0522], ["V", "2i", 0.3571, 0.3385, 0.4433], ["O", "2i", 0.0723, 0.4438, 0.2618], ["O", "2i", 0.265, 0.9367, 0.7364], ["O", "2i", 0.4596, 0.7284, 0.2599]], "relaxed_in": "r²SCAN+U (U = 2.4 eV on Ni and 1 eV on V)", "starting_structure": "a calculated one from the Materials Project"}, "values": {"conductivity_W_per_m_K": 5.8, "conductivity_by_axis_W_per_m_K": {"a": 6.2, "b": 5.6, "c": 5.6}, "principal_conductivities_W_per_m_K": [5.4, 5.9, 6.3], "isotopically_pure_conductivity_W_per_m_K": 5.9, "conductivity_in_100_nm_grains_W_per_m_K": 4.5, "conductivity_by_axis_within_one_100_nm_grain_W_per_m_K": {"a": 4.7, "b": 4.4, "c": 4.3}, "frequency_below_which_heat_is_carried_in_100_nm_grains_cm-1": {"50%": 110, "90%": 282}, "percent_of_heat_by_the_lowest_three_branches_in_100_nm_grains": 74, "lattice_thermal_diffusivity_mm2_per_s": 1.5, "isochoric_heat_capacity_MJ_per_m3_K": 3.89, "heat_carriers": {"median_free_path_nm": 20, "median_speed_km_per_s": 3.8, "median_lifetime_ps": 4.2, "percent_of_heat_capacity_that_carries_half_the_heat": 0.66}, "frequency_below_which_heat_is_carried_cm-1": {"50%": 87, "90%": 242}, "percent_of_heat_by_frequency_cm-1": {"0 to 50": 18, "50 to 100": 38, "100 to 150": 21, "150 to 200": 7, "200 to 250": 7, "250 to 300": 3, "300 to 350": 1, "350 to 400": 1, "over 400": 4}, "percent_of_heat_by_branch": {"1": 24, "2": 31, "3": 25, "4": 2, "5": 1, "6": 2, "7 to 30": 14}, "modes_that_carry_the_most_heat": [{"branch": 3, "at": "q = (0, 0, 1/9)", "equivalent_wavevectors": 2, "frequency_cm-1": 60, "speed_km_per_s": 7.3, "lifetime_ps": 21, "percent_of_heat": 3.8}, {"branch": 3, "at": "q = (1/11, 0, 0)", "equivalent_wavevectors": 2, "frequency_cm-1": 59, "speed_km_per_s": 7.9, "lifetime_ps": 17, "percent_of_heat": 3.2}, {"branch": 2, "at": "q = (1/11, 0, 1/9)", "equivalent_wavevectors": 2, "frequency_cm-1": 39, "speed_km_per_s": 4.2, "lifetime_ps": 43, "percent_of_heat": 2.3}, {"branch": 3, "at": "q = (1/11, 1/9, 1/9)", "equivalent_wavevectors": 2, "frequency_cm-1": 68, "speed_km_per_s": 7.7, "lifetime_ps": 9.6, "percent_of_heat": 1.9}, {"branch": 1, "at": "q = (0, 1/9, 1/9)", "equivalent_wavevectors": 2, "frequency_cm-1": 37, "speed_km_per_s": 3.8, "lifetime_ps": 44, "percent_of_heat": 1.9}, {"branch": 3, "at": "q = (0, 1/9, 0)", "equivalent_wavevectors": 2, "frequency_cm-1": 67, "speed_km_per_s": 7.4, "lifetime_ps": 9.7, "percent_of_heat": 1.8}, {"branch": 3, "at": "q = (1/11, 1/9, 0)", "equivalent_wavevectors": 2, "frequency_cm-1": 73, "speed_km_per_s": 7.7, "lifetime_ps": 8.2, "percent_of_heat": 1.5}, {"branch": 2, "at": "q = (1/11, 1/9, 0)", "equivalent_wavevectors": 2, "frequency_cm-1": 40, "speed_km_per_s": 4.2, "lifetime_ps": 27, "percent_of_heat": 1.5}], "heat_capacity_weighted_anharmonic_linewidth_percent_of_frequency": 4.2, "cubic_forces_at_classical_thermal_displacements_percent_of_harmonic": 21, "four_phonon_percent_of_heat_carrying_phonons_scattering": 9, "tunnelling_percent_of_conductivity": 11}, "ground_state": {"method": "r²SCAN+U", "program": "dft", "energy_above_hull_meV_per_atom": 12, "magnetic_order": "antiferromagnetic"}, "notes_on_the_results": {"notes": ["The direction of the lowest principal value lies 31° from b.", "The conductivity would be 8% higher without four-phonon scattering, and unchanged in the relaxation-time approximation.", "Our own correction for the longest sound waves, which phono3py's mesh samples poorly, gives 13% of the conductivity.", "The grains' walls are taken to scatter every phonon. The conductivity in grains includes 0.66 W/(m K) of tunnelling, which was calculated again with the walls' scattering added to the modes' widths. The values by axis within one grain include tunnelling.", "Tunnelling isn't calculated again for the mean values without four-phonon scattering and with one isotope of each element, but is held at 0.66 W/(m K).", "By the fitted force constants, the lowest optical mode at Γ is 184 cm⁻¹, moving the atoms mostly along c, with 69% of its kinetic energy on Ni and 28% on V; and the lowest mode of the waves that double the cell, at q = (1/2, 1/2, 0), is 121 cm⁻¹, with 48% of its kinetic energy on V, 31% on Ni and 21% on O (12% on O1). A mode can be low because its atoms are heavy, so these shares needn't show which atom is held most loosely.", "At 600 K its phonons are strongly damped. Heat then also shifts their frequencies, which is left out, and can change the value by a third or more.", "A separate calculation of its harmonic spectrum, by frozen waves, found no imaginary mode at its own wavevectors.", "The remaining notes are on the crystal's structure and ground state.", "The crystal's relaxation began in space group P1 with 10 atoms in the primitive cell, and ended within 0.03 Å of the higher symmetry of space group P-1."]}, "run_times": {"this_property": ["Drawing of randomly displaced supercells: 2 s on 4 vCPUs (AMD EPYC).", "r²SCAN+U single point, 74 runs (spin-polarised): from 24 s (60 atoms, 2×2×2 k-mesh) to 4.8 min (100 atoms, 8 k-points) on 16 vCPUs (AMD EPYC), summing to 1.7 h.", "PBEsol+U single point, 4 runs (20 atoms, spin-polarised): from 16 s (32 k-points, light settings) to 30 s (60 k-points) on 4 vCPUs (AMD EPYC), summing to 92 s.", "PBEsol+U single point (20 atoms, 224 k-points, spin-polarised): 20 s on 16 vCPUs (AMD EPYC).", "PBEsol+U search for the lowest filling of the orbitals, 2 runs (20 atoms, 18 k-points, spin-polarised, light settings): 12 to 82 s each on 4 vCPUs (AMD EPYC).", "PBEsol+U relaxation (20 atoms, 60 k-points, spin-polarised, 10 steps): 19 s on 16 vCPUs (AMD EPYC).", "PBEsol+U single point with band energies, 3 runs (20 atoms, 224 k-points, spin-polarised): from 21 s (bands at 30 k-points) to 44 s (bands at 196 k-points) on 16 vCPUs (AMD EPYC), summing to 94 s.", "PBEsol+U DFPT permittivity and Born charges with their ground state (20 atoms, 120 k-points, further k-points of its own for the field's response, spin-polarised): 72 s on 16 vCPUs (AMD EPYC).", "phono3py and FourPhonon, phonon Boltzmann transport with three-phonon scattering and randomly sampled four-phonon processes, after a fit of force constants to given forces (10 atoms, 891 three-phonon q-points): 9.9 min on 16 vCPUs (AMD EPYC).", "Together these used 31 vCPU-hours."]}}